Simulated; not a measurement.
{"formula": "SrAg2In6", "space_group": "P4/mmm", "property": "optical response and colour of a metal", "method": {"name": "r²SCAN", "program": "dft", "known_error": "In our tests on 21 metals, its reflectance near 633 nm missed the measured one by 4 percentage points in the median, but by 19 to 28 in copper, TiN and AuAl₂, and in an earlier test by 38 in VN."}, "notes": ["The spectrum is that of independent particles, without local fields or spin–orbit coupling. The free electrons' damping isn't calculated, but taken as 0.1 eV. The transitions between bands are smeared by 0.1 eV, and their lifetimes, which would smooth peaks and dips, are left out.", "A reflectance is a flat surface's at normal incidence, and the colour is that of its mirror reflection in daylight. They and ε are means over polarisations. The film is free-standing and has that mean ε, and the sunlight is AM1.5G. The sphere is far smaller than the wavelength, and a value for a range is a mean over photon energy.", "r²SCAN puts the filled d bands of Ag too high, so any transitions from them begin too low, in a true metal by some tenths of an eV.", "The lowest plasmon is taken as the first energy at which ε₁ rises through zero with an ε₂ under 2, or under 5 if that zero is sharp. The strongest peak of energy loss can lie far higher. Over 8 eV ε₁ often grazes zero, so the plasmon can be many eV wide, and another zero could have counted. Its energy hasn't been tested against measurement."], "structure": {"cell": {"a": 4.53, "c": 11.256}, "sites": [["Sr", "1a", 0, 0, 0], ["Ag", "2h", 0.5, 0.5, 0.1197], ["In", "1b", 0, 0, 0.5], ["In", "1d", 0.5, 0.5, 0.5], ["In", "4i", 0, 0.5, 0.2778]], "relaxed_in": "r²SCAN", "starting_structure": "a calculated one from the Alexandria database"}, "values": {"unscreened_plasma_energy_of_free_electrons_eV": 6.31, "least_unscreened_plasma_energy_over_polarisations_eV": 3.76, "polarisation_of_plasmon_and_onset": "across c", "lowest_plasmon_eV": 10.44, "interband_onset_eV": null, "reflectance_percent": {"450 nm": 81, "550 nm": 82, "633 nm": 82, "650 nm": 82}, "permittivity_at_633_nm": {"ε1": -27, "ε2": 21}, "interband_ε2": {"0.5 eV": 94, "0.75 eV": 86, "1 eV": 71, "1.25 eV": 56, "1.5 eV": 38, "2 eV": 20, "3 eV": 7.5, "5 eV": 1.7}, "plasmonic_quality_−ε1/ε2_at_633_nm": 1.3, "colour_CIELAB": {"L*": 92, "a*": 0, "b*": 1, "C*": 1}, "sunlight_absorbed_by_an_opaque_piece_percent": 18, "daylight_through_a_10_nm_film_percent": 17, "width_of_hyperbolic_range_eV": 0.0, "absorption_of_a_small_sphere_in_water_um2_per_um3": {"400 to 700 nm": 7.7, "700 to 1350 nm": 1.8}, "mean_interband_ε2_from_800_to_2500_nm": 69}, "ground_state": {"method": "r²SCAN", "program": "dft", "energy_above_hull_meV_per_atom": 96, "magnetic_order": "none"}, "notes_on_the_results": {"notes": ["The free electrons' plasma energy is 6.31 eV (7.3 across c and 3.8 along c). The plasmon is given for light polarised across c, where the crystal conducts best. With the transitions between bands, the lowest plasmon lies at 10.44 eV, where that polarisation's ε₁ rises through zero and ε₂, with the free electrons' part, is 0.61.", "For light polarised across c, the ε₂ of the transitions between bands is already over 1 at 0.3 eV, the lowest energy that is looked at, so no onset is given. A clear window, in which it stays under 1 just above the plasmon, is looked for only where the plasmon lies under 5 eV.", "At 633 nm, by axis, ε is −30 + 14i across c and −19 + 35i along c. Depending on the polarisation, it reflects 86% across c and 73% along c, a contrast of 14 points by the unrounded values.", "The absorption of a small sphere of it in water has no strong, clear peak between 0.5 and 5 eV, but rises to 271 μm² per μm³ by 5 eV. The sphere's plasmon needs ε₁ near −3.5 and a small ε₂.", "From 0.45 eV to 0.98 eV, ε₁ is negative for one polarisation and positive for another. But to count as hyperbolic it has to be larger in size than ε₂ in both, and no such range is 0.05 eV wide. Within that stretch it comes nearest at 0.58 eV, where ε is −133 + 126i across c and 26 + 87i along c."]}, "run_times": {"this_property": ["r²SCAN single point with independent-particle optics (9 atoms, 256 k-points, 128-point k-mesh for the optics, 136 bands, k·p interpolation between the k-points): 1.8 min on 4 vCPUs (AMD EPYC)."]}}